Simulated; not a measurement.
{"material": "amorphous SiO₂/largely crystalline HfO₂ with an oxide layer of 75% Lu and 25% Ga", "family": "dipole layers between amorphous silica and largely crystalline hafnia", "design": {"dopant": "Ga", "codopant": "Lu", "share": 75}, "added_cations_1e14_per_cm2": {"Ga": 1.81, "Lu": 5.44}, "method": "Learned potentials made this structure. NEP89 quenched the two films, and PET-MAD relaxed them, and then, with every mass set to 25 u, melted the middle of the stack at 5000 K, held it at 3200 K for 4.5 ps, cooled it to 1400 K in 9 ps and then to 100 K, and relaxed it. r²SCAN at 500 eV (PAW, Γ point, dipole correction) then relaxed it for up to 12 steps, towards 0.12 eV/Å. Atoms tagged 0 stayed where the potentials put them, and those tagged 2 moved as one body. The undoped stacks' and crystalline oxides' values were calculated beforehand in the DFT code, with the same PAW files. A threshold shift is the vacuum step of a blank, which is the same stack with a layer of HfO₂, less this stack's.", "check_against_measurements": "This method missed its check: for six elements, differences between mean shifts were 0.32 V off, where 0.25 was allowed and predicting no change gives 0.44. That supports a large change's direction, and not its size. The other quantities are unchecked. No measured shift was compared for Ga. No measured shift was compared for Lu.", "limits": "There is no silicon channel, gate metal or fixed charge, and the layer was put at the interface by hand. The potentials have no explicit long-range electrostatics. PET-MAD's energies favour large dipoles more than r²SCAN's do, so it probably exaggerates differences between layers. The slab's free faces can set its gap. The melt's height is fixed by an assumed volume for each oxide, which the added thickness mostly repeats.", "note": "This is one small glass. Its step scatters from glass to glass by 0.6 to 1.2 V, depending on the layer, so only the mean of many is a prediction. A state's shares are as the DFT code divides it among the atoms, and another division would give other shares.", "zero_of_the_shifts": "The blank only adds HfO₂ to HfO₂, which should shift nothing, yet its vacuum step lies 0.26 ± 0.05 V from that of the stack with no layer, for an unknown cause. So the zero of these shifts is unsure by about that much, and those from the blank were mostly more negative than the measured ones. This layer's mean shift is negative from the blank and positive from the stack with no layer, so the calculation doesn't show which way it moves a threshold.", "threshold_shift_of_all_cells_V": {"mean": -0.138, "standard_error": 0.07, "cells": 128, "mean_from_the_stack_with_no_layer": 0.127}, "r2SCAN": {"vacuum_step_hafnia_less_silica_eV": -2.657, "slab_gap_eV": 3.316, "highest_filled_state_shares": {"O": 0.92, "Si": 0.03, "Hf": 0.0, "Lu": 0.06, "Ga": 0.0}, "lowest_empty_state_shares": {"O": 0.41, "Si": 0.0, "Hf": 0.59, "Lu": 0.0, "Ga": 0.0}, "threshold_shift_V": 1.923, "largest_force_left_eV_per_angstrom": 0.092, "dopants": {"Ga": {"effective_coordination_number": 3.94, "oxygen_bond_angstrom": 1.852, "share_of_its_oxygens_on_Si": 0.38, "share_of_its_oxygens_on_Hf": 0.62}, "Lu": {"effective_coordination_number": 4.44, "oxygen_bond_angstrom": 2.158, "share_of_its_oxygens_on_Si": 0.57, "share_of_its_oxygens_on_Hf": 0.38}}, "Si_O_Si_bridges": 41, "oxygens_on_one_Si": 14, "O_O_bonds": 0}, "structure_from_the_learned_potentials": {"cell_angstrom": [10.5, 10.5, 29.0], "elements": "O O Si O O O O O O O Si O O O Si Si O O Si Si O O Si Si O O Si O Si Si O Si Si Si Si Si O Si Si O Si O Si O O O O O Si O O O O O O Si O O O O O O O Si O O Si O O O O O O Hf Hf Hf O O O Hf O O O O O Hf O O O Hf Hf Hf O O O Hf O O O O O Hf O O O O O O O Hf O O O O Hf O Hf O O Hf Hf O O O Hf O O O O O Hf O Hf Hf Hf Hf O Hf O O O Hf O Hf O Lu O O Lu O Lu Lu Lu O O O O O Lu Ga O O Ga O", "tags": "10100010110100101111011010000011100011111111101011110000100000100001011122112221211122111112122221211212212122121111121221112222222111121112222111111111111111111111", "positions_angstrom": [[8.375, 8.71, 10.132], [10.096, 2.97, 6.18], [1.018, 9.944, 11.537], [10.276, 7.886, 8.303], [8.275, 9.634, 7.659], [0.673, 5.413, 7.421], [8.209, 4.92, 10.497], [6.567, 9.819, 5.514], [1.143, 6.33, 9.869], [0.944, 0.94, 12.113], [7.968, 6.648, 6.528], [9.292, 7.634, 16.322], [10.433, 0.871, 7.724], [6.603, 4.826, 8.521], [6.256, 7.911, 13.429], [10.237, 1.318, 6.169], [4.611, 3.574, 13.355], [8.783, 2.274, 13.193], [7.846, 1.668, 11.961], [2.218, 5.507, 10.741], [8.426, 7.992, 5.673], [3.792, 2.297, 11.239], [5.094, 3.025, 11.937], [3.906, 7.888, 8.079], [3.543, 6.355, 11.051], [9.047, 0.356, 5.545], [1.273, 0.52, 8.555], [5.052, 3.951, 6.699], [8.095, 9.594, 6.047], [8.754, 8.41, 8.611], [5.686, 4.134, 10.924], [4.748, 7.393, 10.84], [3.143, 2.682, 9.799], [2.573, 0.771, 6.015], [4.541, 2.48, 7.15], [5.128, 10.182, 6.18], [2.172, 9.105, 12.313], [1.705, 5.695, 13.751], [8.556, 9.089, 11.701], [7.736, 8.067, 12.695], [6.658, 5.138, 10.109], [6.017, 9.106, 14.485], [1.624, 0.969, 15.7], [2.653, 4.214, 9.895], [1.606, 5.169, 12.216], [2.347, 10.496, 7.451], [6.278, 1.952, 12.248], [4.578, 6.407, 7.93], [9.184, 3.634, 10.165], [10.421, 3.623, 11.136], [6.124, 6.624, 10.445], [8.276, 2.298, 10.527], [7.896, 7.128, 8.098], [5.435, 1.147, 6.862], [3.135, 2.264, 6.354], [9.962, 4.317, 7.142], [7.963, 0.064, 11.972], [4.354, 2.448, 8.756], [2.32, 7.533, 7.84], [6.473, 6.124, 6.171], [8.878, 5.3, 6.418], [1.109, 0.936, 5.334], [4.27, 8.362, 9.607], [0.96, 6.769, 8.315], [9.624, 3.639, 8.589], [4.681, 8.892, 7.065], [5.628, 5.337, 7.322], [1.876, 1.852, 9.266], [3.78, 10.468, 5.256], [10.142, 9.107, 11.958], [8.863, 4.025, 16.235], [1.068, 10.012, 9.844], [5.86, 5.731, 21.734], [7.114, 2.229, 23.315], [8.761, 7.466, 18.417], [0.812, 2.172, 19.621], [8.583, 5.733, 21.92], [5.86, 2.229, 21.733], [5.822, 0.48, 23.69], [3.529, 7.446, 18.183], [5.821, 7.486, 23.689], [9.984, 0.454, 20.106], [2.061, 3.733, 19.333], [10.037, 3.982, 20.03], [0.568, 3.981, 23.682], [9.699, 7.481, 22.208], [2.404, 5.756, 17.956], [10.015, 7.445, 20.016], [4.747, 4.001, 19.998], [1.02, 9.161, 19.662], [8.718, 3.919, 18.311], [7.116, 9.228, 23.315], [6.495, 1.529, 15.441], [3.335, 2.232, 21.929], [5.863, 9.226, 21.732], [9.697, 3.981, 22.207], [0.568, 0.48, 23.682], [10.218, 5.656, 17.984], [8.584, 9.23, 21.921], [7.491, 2.156, 18.024], [7.277, 7.528, 19.906], [4.447, 7.484, 22.22], [2.462, 9.19, 18.142], [8.264, 7.479, 23.738], [3.009, 3.981, 23.742], [7.261, 3.923, 19.812], [5.821, 3.983, 23.69], [2.032, 0.533, 19.849], [8.262, 3.981, 23.734], [1.859, 9.23, 23.315], [3.825, 7.512, 16.17], [0.567, 7.481, 23.682], [4.715, 7.668, 19.951], [7.703, 5.762, 18.158], [6.266, 5.747, 19.673], [4.574, 2.236, 18.034], [6.067, 2.229, 19.585], [0.61, 5.725, 21.726], [3.081, 1.064, 14.998], [1.861, 5.729, 23.314], [7.116, 5.731, 23.315], [9.971, 2.172, 18.142], [4.709, 0.498, 20.076], [10.178, 9.32, 18.143], [9.698, 0.482, 22.209], [3.332, 9.234, 21.929], [3.008, 0.482, 23.744], [3.333, 5.733, 21.928], [0.607, 2.229, 21.727], [8.264, 0.48, 23.737], [4.448, 0.482, 22.22], [7.239, 0.495, 19.897], [3.47, 0.45, 18.384], [8.725, 0.499, 18.494], [6.12, 9.249, 19.625], [4.449, 3.983, 22.218], [0.878, 7.002, 14.343], [3.763, 4.205, 18.135], [2.02, 7.382, 19.798], [0.609, 9.226, 21.727], [8.58, 2.23, 21.921], [1.861, 2.23, 23.314], [3.007, 7.481, 23.742], [0.992, 5.625, 19.545], [1.194, 9.807, 15.526], [6.525, 10.056, 16.174], [3.21, 6.266, 13.941], [0.377, 1.778, 15.068], [4.658, 2.501, 15.077], [5.084, 8.107, 12.266], [2.544, 8.449, 14.225], [8.638, 2.098, 15.341], [0.474, 2.733, 12.907], [7.578, 9.2, 18.073], [8.759, 0.12, 16.281], [4.273, 4.366, 16.11], [4.966, 5.838, 18.173], [6.06, 6.51, 14.26], [10.124, 5.702, 15.802], [4.551, 6.036, 15.216], [5.044, 9.68, 17.849], [1.944, 1.345, 17.29], [10.079, 9.282, 16.227], [0.997, 4.477, 14.56]]}, "structure_after_r2SCAN": {"cell_angstrom": [10.5, 10.5, 29.0], "elements": "O O Si O O O O O O O Si O O O Si Si O O Si Si O O Si Si O O Si O Si Si O Si Si Si Si Si O Si Si O Si O Si O O O O O Si O O O O O O Si O O O O O O O Si O O Si O O O O O O Hf Hf Hf O O O Hf O O O O O Hf O O O Hf Hf Hf O O O Hf O O O O O Hf O O O O O O O Hf O O O O Hf O Hf O O Hf Hf O O O Hf O O O O O Hf O Hf Hf Hf Hf O Hf O O O Hf O Hf O Lu O O Lu O Lu Lu Lu O O O O O Lu Ga O O Ga O", "tags": "10100010110100101111011010000011100011111111101011110000100000100001011122112221211122111112122221211212212122121111121221112222222111121112222111111111111111111111", "positions_angstrom": [[8.422, 8.761, 10.126], [10.096, 2.97, 6.18], [1.062, 10.007, 11.49], [10.276, 7.886, 8.303], [8.275, 9.634, 7.659], [0.673, 5.413, 7.421], [8.195, 4.91, 10.518], [6.567, 9.819, 5.514], [1.148, 6.338, 9.871], [0.983, 1.002, 12.063], [7.968, 6.648, 6.528], [9.287, 7.909, 16.02], [10.433, 0.871, 7.724], [6.603, 4.826, 8.521], [6.334, 7.981, 13.3], [10.237, 1.318, 6.169], [4.603, 3.593, 13.293], [8.844, 2.387, 13.074], [7.884, 1.705, 11.904], [2.261, 5.513, 10.678], [8.426, 7.992, 5.673], [3.776, 2.294, 11.224], [5.096, 3.02, 11.885], [3.906, 7.888, 8.079], [3.569, 6.379, 10.996], [9.047, 0.356, 5.545], [1.273, 0.52, 8.555], [5.052, 3.951, 6.699], [8.095, 9.594, 6.047], [8.754, 8.41, 8.611], [5.656, 4.149, 10.888], [4.774, 7.414, 10.788], [3.14, 2.677, 9.776], [2.573, 0.771, 6.015], [4.541, 2.48, 7.15], [5.128, 10.182, 6.18], [2.287, 9.218, 12.189], [1.8, 5.807, 13.646], [8.64, 9.146, 11.672], [7.823, 8.095, 12.625], [6.656, 5.142, 10.1], [6.073, 9.203, 14.31], [1.698, 1.152, 15.639], [2.684, 4.222, 9.84], [1.696, 5.139, 12.17], [2.347, 10.496, 7.451], [6.309, 1.975, 12.18], [4.578, 6.407, 7.93], [9.178, 3.649, 10.138], [10.447, 3.69, 11.066], [6.152, 6.64, 10.432], [8.31, 2.288, 10.46], [7.896, 7.128, 8.098], [5.435, 1.147, 6.862], [3.135, 2.264, 6.354], [9.962, 4.317, 7.142], [8.033, 0.106, 11.984], [4.354, 2.448, 8.756], [2.32, 7.533, 7.84], [6.473, 6.124, 6.171], [8.878, 5.3, 6.418], [1.109, 0.936, 5.334], [4.29, 8.396, 9.585], [0.96, 6.769, 8.315], [9.624, 3.639, 8.589], [4.681, 8.892, 7.065], [5.628, 5.337, 7.322], [1.865, 1.858, 9.264], [3.78, 10.468, 5.256], [10.218, 9.159, 11.974], [8.886, 4.292, 15.982], [1.054, 10.011, 9.821], [6.063, 6.008, 21.416], [7.318, 2.506, 22.998], [8.91, 7.731, 18.142], [0.994, 2.402, 19.234], [8.786, 6.01, 21.603], [6.064, 2.507, 21.416], [6.026, 0.757, 23.372], [3.682, 7.724, 17.925], [6.024, 7.763, 23.372], [10.175, 0.717, 19.774], [2.196, 4.009, 19.062], [10.201, 4.269, 19.711], [0.771, 4.259, 23.364], [9.902, 7.758, 21.891], [2.544, 6.04, 17.692], [10.195, 7.702, 19.719], [4.915, 4.263, 19.706], [1.19, 9.442, 19.35], [8.846, 4.196, 18.04], [7.32, 9.505, 22.998], [6.626, 1.674, 15.247], [3.538, 2.509, 21.612], [6.066, 9.503, 21.414], [9.9, 4.258, 21.89], [0.772, 0.758, 23.365], [10.339, 5.965, 17.665], [8.788, 9.507, 21.604], [7.603, 2.421, 17.726], [7.458, 7.799, 19.636], [4.65, 7.761, 21.902], [2.606, 9.467, 17.836], [8.467, 7.756, 23.421], [3.212, 4.258, 23.424], [7.406, 4.197, 19.516], [6.024, 4.261, 23.373], [2.242, 0.782, 19.613], [8.465, 4.258, 23.416], [2.063, 9.507, 22.997], [3.95, 7.746, 15.926], [0.77, 7.758, 23.365], [4.9, 7.93, 19.677], [7.832, 6.046, 17.864], [6.424, 6.034, 19.363], [4.684, 2.501, 17.713], [6.221, 2.5, 19.265], [0.814, 6.002, 21.408], [3.264, 1.171, 15.196], [2.064, 6.006, 22.996], [7.319, 6.008, 22.997], [10.048, 2.456, 17.839], [4.886, 0.77, 19.755], [10.309, 9.546, 17.851], [9.901, 0.759, 21.892], [3.536, 9.511, 21.612], [3.211, 0.759, 23.427], [3.536, 6.01, 21.61], [0.81, 2.506, 21.41], [8.467, 0.757, 23.419], [4.652, 0.759, 21.903], [7.406, 0.77, 19.61], [3.628, 0.706, 18.094], [8.868, 0.764, 18.208], [6.287, 9.515, 19.331], [4.652, 4.261, 21.9], [0.969, 7.159, 14.126], [3.878, 4.49, 17.904], [2.19, 7.669, 19.513], [0.813, 9.504, 21.41], [8.784, 2.507, 21.603], [2.065, 2.508, 22.996], [3.21, 7.758, 23.425], [1.126, 5.912, 19.229], [1.303, 10.013, 15.36], [6.675, 10.201, 15.922], [3.295, 6.382, 13.807], [0.516, 1.978, 14.94], [4.797, 2.652, 15.077], [5.115, 8.158, 12.198], [2.676, 8.589, 14.083], [8.714, 2.335, 15.178], [0.607, 2.854, 12.788], [7.721, 9.455, 17.815], [8.88, 0.344, 16.028], [4.381, 4.589, 15.927], [5.101, 6.12, 17.894], [6.188, 6.585, 14.133], [10.095, 5.961, 15.492], [4.657, 6.212, 15.044], [5.176, 9.885, 17.58], [1.891, 1.597, 17.248], [10.154, 9.499, 15.932], [1.069, 4.656, 14.52]]}, "run_times": ["melt and quench of 2 cells with the learned potential PET-MAD, 64 runs (164 atoms): 2,304 to 6,166 s each on 4 vCPUs (AMD EPYC, Intel Xeon).", "r²SCAN relaxation, 128 runs (164 atoms): 111 to 1,505 s each on 16 vCPUs (AMD EPYC, Intel Xeon).", "HSE06 single point, 4 runs (164 atoms): 470 to 1,416 s each on 16 vCPUs (AMD EPYC, Intel Xeon)."]}